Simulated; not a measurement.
{"formula": "Sr2TeSe", "space_group": "P4/mmm", "property": "electric field gradients and quadrupole couplings", "method": {"name": "r²SCAN+rVV10", "program": "dft", "known_error": "In our tests on 74 crystals, 83 quadrupole couplings of various elements lay typically 10% from the measured ones, and within 25% four times in five, though small ones can be far off."}, "notes": ["The gradients are for atoms at rest. Vzz is the tensor's principal value of largest size. A coupling is the size of eQVzz/h, for the isotope's tabulated quadrupole moment Q (Stone, IAEA, INDC(NDS)-0833, 2021). A site's number counts its element's sites in the structure's order.", "Spin–orbit coupling is left out, which can move the gradients at and beside Te. In our tests it moved some heavy elements' by next to nothing, and Bi's in Bi₂Se₃ by over half.", "The remaining notes are on the crystal's structure and ground state.", "The gap in r²SCAN+rVV10 is typically 20 to 30% too narrow, by our tests.", "With spin–orbit coupling a gap in r²SCAN+rVV10 is usually too narrow, so it needn't be nearer the real one than the gap without."], "caution": "The crystal's structure or ground state is in some doubt; see the notes after the results.", "structure": {"cell": {"a": 4.575, "c": 6.471}, "sites": [["Sr", "1a", 0, 0, 0], ["Sr", "1d", 0.5, 0.5, 0.5], ["Te", "1b", 0, 0, 0.5], ["Se", "1c", 0.5, 0.5, 0]], "relaxed_in": "r²SCAN+rVV10", "starting_structure": "a calculated one from the Alexandria database"}, "values": {"sites": {"Sr1": {"Vzz_1e21_V_per_m2": -1.33, "asymmetry": 0.0, "Vzz_axis": "along c (towards a neighbouring Te)", "isotope": "87Sr", "quadrupole_coupling_size_MHz": 9.84, "highest_NQR_line_MHz": 1.64}, "Sr2": {"Vzz_1e21_V_per_m2": 1.36, "asymmetry": 0.0, "Vzz_axis": "along c (towards a neighbouring Se)", "isotope": "87Sr", "quadrupole_coupling_size_MHz": 10.0, "highest_NQR_line_MHz": 1.67}, "Te": {"Vzz_1e21_V_per_m2": 0.073, "asymmetry": 0.0}, "Se": {"Vzz_1e21_V_per_m2": -0.016, "asymmetry": 0.0}}}, "ground_state": {"method": "r²SCAN+rVV10", "program": "dft", "energy_above_hull_meV_per_atom": 43, "magnetic_order": "none"}, "notes_on_the_results": {"notes": ["The remaining notes are on the crystal's structure and ground state.", "Another structure of this formula, one from Alexandria in space group R-3m, lies 26 meV per atom below the crystal."]}, "run_times": {"this_property": ["r²SCAN+rVV10 single point with electric field gradients (4 atoms, 256 k-points): 7 s on 4 vCPUs (AMD EPYC)."]}}